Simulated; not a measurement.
{"formula": "Y3Zr3RuBi2", "space_group": "P-62m", "property": "relaxed structure and formation energy", "method": {"name": "r²SCAN+rVV10", "program": "our DFT code", "known_error": "On compounds with a large volume per atom in our tests, it missed measured formation enthalpies by 0.06 eV per atom and volumes by 1.7% on average. Its competing phases and elements may have used any of our builds. Put on one zero, their energies agreed within 0.13 meV per atom in nine of ten, but about one magnetic run in fifty ended in another state."}, "notes": ["A learned potential took the relaxation's first steps, and DFT finished it. No distortion of lower symmetry was looked for, except any that an order of spins or orbitals brings, so the crystal may be unstable against one.", "The hull is built from a list of measured and predicted phases of these elements, in the same method. Most of those were relaxed by a learned potential and then loosely by DFT, which in a few left the potential's cell as it was.", "In our tests the cohesive energies of 22 transition metals missed by 0.4 eV per atom on average, and a compound carries its elements' errors in proportion.", "Without spin–orbit coupling, which lowers free atoms of Tl, Pb, Bi and Po, the cohesive energy is too high.", "The states at the Fermi level are averaged over about 0.1 eV.", "Our list of phases has no other structure of this formula, so none was compared."], "caution": "Some of these results are doubtful; see the notes after them.", "structure": {"cell": {"a": 8.043, "c": 4.077}, "sites": [["Y", "3f", 0.3978, 0, 0], ["Zr", "3g", 0.7735, 0, 0.5], ["Ru", "1a", 0, 0, 0], ["Bi", "2d", "1/3", "2/3", 0.5]], "relaxed_in": "r²SCAN+rVV10", "before_relaxation": {"source": "a calculated one from the Open Quantum Materials Database", "space_group": "P-62m", "cell": {"a": 8.13, "c": 4.02}, "sites": [["Y", "3f", 0.3945, 0, 0], ["Zr", "3g", 0.7709, 0, 0.5], ["Ru", "1a", 0, 0, 0], ["Bi", "2d", "1/3", "2/3", 0.5]]}}, "values": {"formation_energy_eV_per_atom": -0.584, "energy_above_hull_meV_per_atom": 97, "cohesive_energy_eV_per_atom": 5.34, "band_gap_eV": 0.0, "states_at_fermi_level_per_eV_per_atom": 0.8, "unenhanced_sommerfeld_coefficient_mJ_per_K2_per_mol_of_atoms": 1.88, "density_g_per_cm3": 7.7, "volume_Å3_per_atom": 25.38, "magnetic_order": "ferromagnetic", "kind_of_order_is_decided_in_this_method": true, "net_moment_μB_per_formula_unit": 2.86, "formation_energy_with_spin_orbit_eV_per_atom": -0.568, "band_gap_with_spin_orbit_eV": 0.0, "states_at_fermi_level_with_spin_orbit_per_eV_per_atom": 0.83, "dimensions_of_bonding": 3, "is_polar": false, "nearest_neighbours_Å": {"Zr–Ru": 2.73, "Y–Bi": 3.2}, "neighbours": {"Y": "4 Bi at 3.20 Å, 1 Ru at 3.20 Å and 6 Zr (4 at 3.45 and 2 at 3.65 Å)", "Zr": "2 Ru at 2.73 Å (96° apart), 2 Zr at 3.15 Å, 2 Bi at 3.20 Å and 6 Y (4 at 3.45 and 2 at 3.65 Å)", "Ru": "6 Zr at 2.73 Å and 3 Y at 3.20 Å", "Bi": "6 Y at 3.20 Å and 3 Zr at 3.20 Å"}, "lowest_mixture_of_other_formulas": [{"formula": "Y5Bi3", "space_group": "Pnma", "share_of_atoms": 0.444, "formation_energy_eV_per_atom": -0.889, "structure_is_from": "the Materials Project"}, {"formula": "ZrRu", "space_group": "Pm-3m", "share_of_atoms": 0.222, "formation_energy_eV_per_atom": -0.714, "structure_is_from": "the Materials Project"}, {"formula": "Zr", "share_of_atoms": 0.222}, {"formula": "YBi", "space_group": "Fm-3m", "share_of_atoms": 0.111, "formation_energy_eV_per_atom": -1.141, "structure_is_from": "the Materials Project"}], "energy_above_that_mixture_meV_per_atom": 97}, "notes_on_the_results": {"notes": ["The values with spin–orbit coupling rest on a further run, with no atom moved and the spins started along c. All the others leave it out. In our tests on six compounds, our DFT code and VASP differed by 0.01 eV per atom on average in the coupling's effect on the formation energy. The coupling's change in the states at the Fermi level is only rough, above all near a band's edge, since its tetrahedra aren't corrected for the bands' curvature.", "The formation energy is relative to hcp Y (ferromagnetic in r²SCAN+rVV10, unlike the real metal; the moments lower that metal by about 40 meV per Y atom), ω-Zr (lower in r²SCAN+rVV10 than its usual form), hcp Ru and rhombohedral Bi.", "DFT often gives a metal weak moments that the real one lacks, so this one's may not be real."]}, "run_times": {"relaxation_and_ground_state": ["The learned potential PET-MAD, first guess at the structure, which DFT may not use (9 atoms): 15 s on 4 vCPUs (AMD EPYC).", "Our DFT code, r²SCAN+rVV10 single point, 6 runs (9 atoms): from 13 s (225 k-points, light settings) to 40 s (225 k-points, spin-polarised, light settings) on 4 vCPUs, summing to 2.7 min.", "Our DFT code, r²SCAN+rVV10 single point, 6 runs (spin-polarised): from 13 s (9 atoms, 225 k-points, light settings) to 47 s (18 atoms, 162 k-points, light settings) on 16 vCPUs, summing to 3.0 min.", "Our DFT code, r²SCAN+rVV10 relaxation (9 atoms, 250 k-points, spin-polarised, 5 steps): 19 s on 16 vCPUs (AMD EPYC).", "Our DFT code, r²SCAN+rVV10 single point with band energies (9 atoms, 432 k-points, bands at 98 k-points, spin-polarised): 29 s on 16 vCPUs (AMD EPYC).", "Our DFT code, r²SCAN+rVV10 single point with density of states (9 atoms, 112 k-points, 896-point k-mesh for the density of states, spin-polarised): 19 s on 16 vCPUs (AMD EPYC).", "Our DFT code, r²SCAN+rVV10+SOC single point with density of states (9 atoms, 112 k-points, 896-point k-mesh for the density of states): 28 s on 16 vCPUs (AMD EPYC).", "Together these used 85 vCPU-minutes."]}}